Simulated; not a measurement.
{"subject": "Segregation of Sn to the coincidence interface of Cu(111) with Al-terminated α-Al2O3(0001)", "series": ["Guests at the coincidence interface of Cu(111) with Al-terminated α-Al2O3(0001), in which the guest changes", "Sn at the interfaces of Cu (fcc), in which the other material or the faces that meet changes"], "method": "Plane-wave PAW r²SCAN, at a cutoff of 540 eV, with no spin–orbit coupling, zero-point energy or entropy. The periodic cell has 175 sites and one guest for every 0.72 nm² of the interface, 9.1 Å from its images. Its size is fixed, and its second interface, whose atoms are held, is 15.0 Å away across the Cu. The learned potential PET-MAD proposed forms at the interface from 23 starts. r²SCAN relaxed 7 of those forms, mostly the likeliest to be lowest. The perfect crystal, in a cell of 108 sites, was searched likewise. The starts had the guest both on sites and in holes, and an atom that it replaces goes to the perfect crystal. A guest beside a vacancy wasn't tried, and a large one may lie lower there. Nor was it tried on the sites of the Al2O3 or inside that, where it may lie lower. Relaxations ran to 0.015 eV/Å, looser than the program's default, on 6 k-points with a Gaussian smearing of 0.25 eV. Each energy is a single point on 33 k-points, at a smearing of 0.15 eV, with a search for lower electronic states, extrapolated to no smearing. In those the program solves a few k-points and interpolates to the rest, which isn't its default, and the search's trials take a coarser mesh. The other cells' meshes are about as dense. The other methods are such single points on r²SCAN's lowest structures, scaled to their own volume of Cu: PBEsol (510 eV, lengths × 0.9964) and RPBE (510 eV, lengths × 1.0269). Neighbours are an element's atoms up to 1.25 times as far as its nearest. A segregation energy is a form's energy less that of the guest's lowest form in the perfect crystal, so a negative one means that the interface binds it. Whether the guest would dissolve or precipitate isn't tested.", "known_errors": "In our tests on 6 cases at interfaces, twice the area moved the lowest segregation energy by 0.04 eV on average (8% of the mean size, and at most 0.11 eV), and the change in the work of separation by 0.07 eV on average (8% of the mean size, and at most 0.18 eV). Harder searches on other potentials found a form over 0.05 eV lower, in the bulk or at the interface, in none of 20 random cases, and on the faces in 4 of 20. None of those tests had a compound wire or SiO2. ", "lab_check": "Too few measurements could be compared to pass or fail our segregation energies at interfaces. Against the only one, a loosely measured enthalpy at Al's interface with Al₂O₃, r²SCAN bound the guest too weakly, by 57% of the measured size.", "clean_interface": {"method": "r²SCAN", "surface_cells_of_wire_and_partner": [13, 4], "angle_between_their_shortest_lattice_vectors_deg": 13.9, "wire_strain_percent": 0, "partner_principal_strains_percent": [-4.2, -4.2], "wire_thickness_A": 15.0, "partner_thickness_A": 10.1, "wire_atoms_in_a_full_layer": 13, "wire_atoms_added_at_the_interface": 4, "wires_outer_layers": [{"atoms": 4, "spacing_from_the_partners_first_layer_A": 0.79}, {"atoms": 13, "spacing_from_the_partners_first_layer_A": 2.64}], "pairs_across_the_interface": {"Cu-Al": {"shortest_A": 2.63, "within_3.04_A": {"pairs_per_nm2": 30.6, "mean_A": 2.77}}, "Cu-O": {"shortest_A": 2.0, "within_2.38_A": {"pairs_per_nm2": 16.7, "mean_A": 2.08}}}, "work_of_separation_J_m2": 1.68, "parted_face": "The faces keep the interface's own arrangement or number of atoms, so they aren't both perfect.", "work_of_adhesion_against_a_perfect_face_J_m2": 1.05, "work_of_parting_one_layer_within_the_wire_J_m2": 2.94, "found_by": "learned potentials' searches over translations and the number of the wire's atoms, with the lowest forms relaxed in r²SCAN. The orientation and termination were chosen, and the interface was kept sharp.", "works_between_the_materials": "They're of this form in a slab with the oxide's far face bare, since a second interface raises them."}, "in_the_perfect_crystal": [{"form": "in place of Cu", "r²SCAN": {"site_without_the_guest": {"neighbours": "12 Cu at a mean 2.53 Å", "Voronoi_volume_A3": 11.4}, "guest_to_neighbours_A": {"Cu": [2.62, 2.62, 2.62, 2.62, 2.62, 2.62, 2.62, 2.62, 2.62, 2.62, 2.62, 2.62]}, "guest_Voronoi_volume_A3": 12.7, "largest_move_of_the_host_A": 0.09, "guest_Bader_charge_e": 0.35}}], "at_the_interface": [{"form": "in place of Cu, 1.5 Å from the plane (the roomiest site)", "such_places_per_nm2": 1.39, "r²SCAN": {"site_without_the_guest": {"neighbours": "9 Cu at a mean 2.55 Å", "Voronoi_volume_A3": 14.7}, "guest_to_neighbours_A": {"Cu": [2.62, 2.62, 2.63, 2.63, 2.64, 2.64, 2.85, 2.85, 2.86, 3.1, 3.11, 3.13], "O": [3.4, 3.41, 3.41, 4.25], "Al": [3.53, 3.54, 3.55, 3.98]}, "guest_Voronoi_volume_A3": 15.9, "largest_move_of_the_host_A": 0.1, "guest_Bader_charge_e": 0.39, "segregation_energy_eV": -0.73}}, {"form": "in place of Cu, 1.6 Å from the plane", "such_places_per_nm2": 4.17, "r²SCAN": {"site_without_the_guest": {"neighbours": "10 Cu at a mean 2.51 Å and 2 Al at a mean 3.52 Å", "Voronoi_volume_A3": 12.9}, "guest_to_neighbours_A": {"Cu": [2.51, 2.55, 2.6, 2.61, 2.61, 2.65, 2.67, 2.69, 2.72, 2.78], "Al": [3.18, 3.71], "O": [3.42, 3.53, 3.75, 4.15]}, "guest_Voronoi_volume_A3": 14.8, "largest_move_of_the_host_A": 0.26, "guest_Bader_charge_e": 0.29, "segregation_energy_eV": -0.55}}, {"form": "in place of Cu, 1.4 Å from the plane", "such_places_per_nm2": 4.17, "r²SCAN": {"site_without_the_guest": {"neighbours": "10 Cu at a mean 2.56 Å, 1 Al at a mean 2.92 Å and 3 O at a mean 3.74 Å", "Voronoi_volume_A3": 13.3}, "guest_to_neighbours_A": {"Cu": [2.59, 2.59, 2.61, 2.61, 2.64, 2.65, 2.71, 2.72, 2.75, 2.77, 3.08], "Al": [2.95], "O": [3.25, 3.75, 3.94]}, "guest_Voronoi_volume_A3": 14.7, "largest_move_of_the_host_A": 0.18, "guest_Bader_charge_e": 0.11, "segregation_energy_eV": -0.55}}, {"form": "in place of Cu, 1.5 Å from the plane", "such_places_per_nm2": 4.17, "r²SCAN": {"site_without_the_guest": {"neighbours": "10 Cu at a mean 2.55 Å and 1 Al at a mean 2.68 Å", "Voronoi_volume_A3": 12.6}, "guest_to_neighbours_A": {"Cu": [2.61, 2.61, 2.62, 2.63, 2.65, 2.65, 2.65, 2.68, 2.74, 2.76], "Al": [2.77], "O": [3.46, 3.59, 3.92, 4.01]}, "guest_Voronoi_volume_A3": 14.5, "largest_move_of_the_host_A": 0.21, "guest_Bader_charge_e": -0.06, "segregation_energy_eV": -0.51}}, {"form": "in place of Cu, 1.7 Å from the plane", "such_places_per_nm2": 4.17, "r²SCAN": {"site_without_the_guest": {"neighbours": "10 Cu at a mean 2.48 Å", "Voronoi_volume_A3": 11.8}, "guest_to_neighbours_A": {"Cu": [2.37, 2.53, 2.54, 2.56, 2.59, 2.61, 2.63, 2.66, 2.67, 2.71]}, "guest_Voronoi_volume_A3": 13.6, "largest_move_of_the_host_A": 0.18, "guest_Bader_charge_e": 0.26, "segregation_energy_eV": -0.27}}, {"form": "in place of Cu, 0.3 Å from the plane, towards the Al2O3", "such_places_per_nm2": 4.17, "r²SCAN": {"site_without_the_guest": {"neighbours": "3 O at a mean 2.09 Å, 3 Cu at a mean 2.42 Å and 4 Al at a mean 2.76 Å", "Voronoi_volume_A3": 11.8}, "guest_to_neighbours_A": {"O": [2.11, 2.13, 2.17], "Cu": [2.35, 2.59, 2.64], "Al": [2.82, 2.86, 2.95, 2.96]}, "guest_Voronoi_volume_A3": 13.0, "largest_move_of_the_host_A": 0.22, "guest_Bader_charge_e": 1.14, "segregation_energy_eV": -0.09}}, {"form": "in place of Cu, 0.3 Å from the plane, towards the Al2O3 (the tightest site)", "such_places_per_nm2": 1.39, "r²SCAN": {"site_without_the_guest": {"neighbours": "3 O at a mean 2.07 Å, 3 Cu at a mean 2.39 Å and 4 Al at a mean 2.75 Å", "Voronoi_volume_A3": 11.4}, "guest_to_neighbours_A": {"O": [2.12, 2.12, 2.12], "Cu": [2.49, 2.49, 2.5], "Al": [2.89, 2.89, 2.89, 2.94]}, "guest_Voronoi_volume_A3": 12.9, "largest_move_of_the_host_A": 0.19, "guest_Bader_charge_e": 1.17, "segregation_energy_eV": 0.01}}], "lowest_form": {"segregation_energy_eV": {"r²SCAN": -0.73, "PBEsol": -0.75, "RPBE": -0.67}, "agreement": "The methods agree on the sign. In r²SCAN, PBEsol and RPBE the interface binds the guest. They span 0.08 eV, or 11% of the largest."}, "cohesion": {"method": "The cell is parted between its two materials by 13 Å of vacuum, with a dipole correction, and relaxed. The change in the work of separation is the guest's energy on the faces less that in its lowest form at the interface (Rice and Wang's measure), so a positive one strengthens it and a negative one embrittles it. This is ideal brittle parting, with no plasticity, and it matters only as far as the guest gathers there. r²SCAN relaxed 7 of the potential's forms on the faces. The two materials stay joined at the cell's second interface.", "lab_check": "This sort missed its lab check, of the sign of a guest's effect on adhesion. With the guest in the lowest form that counted on either face, r²SCAN (in some cases r²SCAN+rVV10) had the right sign in 12 of 13 cases where it lowers a measured adhesion, and in 6 of 11 where it raises one (3 of 11 before we found values on oxides' faces unsound, and stopped counting them). With the guest kept on the wire's face those were 9 of 13 and 9 of 11. Most of the measurements are loose, and a bare face can be far more reactive than a real one.", "doubts": ["Some of these results are doubtful; see the notes after them."], "with_the_guest_on_the_face_of_the_wire": {"form": "added, 0.3 Å beyond the outermost plane of the face of Cu, which is only of adatoms", "r²SCAN": {"guest_to_neighbours_A": {"Cu": [2.71, 2.71, 2.71, 2.74, 2.74, 2.74]}, "largest_move_of_the_host_A": 0.47, "guest_Bader_charge_e": 0.18, "change_in_work_function_eV": 0.31, "segregation_energy_eV": -1.83}, "change_in_work_of_separation_eV_per_guest": {"r²SCAN": -1.1, "PBEsol": -0.99, "RPBE": -0.78}, "at_this_coverage": {"r²SCAN": {"J_m2": -0.24, "percent_of_the_clean_work": -14.6}}, "agreement": "The methods agree on the sign. In r²SCAN, PBEsol and RPBE it lowers the work of this parting, which may not be the easiest. They span 0.32 eV, or 29% of the largest."}, "with_the_guest_on_the_face_of_the_other_material": "No value is given. In this cell a guest there can trade electrons with the wire, through the second interface, which it couldn't once they were parted. ", "notes_on_the_results": {"doubts": ["So its faces are metastable, and the value of a guest that disturbs them is unsure by up to about 0.6 eV."]}}, "structure": {"about": "The lowest form at the interface, relaxed in r²SCAN, in Å, from the guest outwards. The interface is normal to z.", "cell": [[8.849, 2.19, 0.0], [-6.321, 6.569, 0.0], [0.0, 0.0, 25.072]], "atoms": "Sn 0.00 0.00 0.00; Cu -1.30 -2.27 -0.23; Cu 2.61 0.01 -0.23; Cu -1.31 2.26 -0.24; Cu -2.58 -0.08 -0.52; Cu 1.22 2.27 -0.53; Cu 1.36 -2.19 -0.53; Cu -0.02 -1.45 -2.46; Cu -1.25 0.75 -2.45; Cu 1.27 0.71 -2.46; Cu 0.46 -2.66 1.52; Cu -2.53 0.96 1.52; Cu 2.10 1.75 1.52; O -0.36 -1.48 3.04; O -1.10 1.08 3.04; O 1.48 0.45 3.04; Al -1.91 -1.81 2.35; Al 2.55 -0.73 2.35; Al -0.61 2.59 2.35; Cu -2.52 -1.49 -2.46; Cu 2.56 -1.43 -2.46; Cu -0.04 2.93 -2.46; Al 0.01 0.02 3.98; O -2.96 -0.60 2.99; O 2.03 -2.24 2.99; O 0.96 2.90 2.99; Cu 3.79 -2.16 -0.36; Cu -3.82 2.17 -0.25; Cu -1.25 -3.67 -2.38; Cu 3.81 0.76 -2.38; Cu -2.56 2.92 -2.38; Cu 1.27 -3.66 -2.44; Cu -3.81 0.74 -2.43; Cu 2.54 2.94 -2.43; Cu -1.27 -0.72 -4.50; Cu 1.27 -0.73 -4.51; Cu 0.01 1.47 -4.50; O 0.21 -3.93 3.05; O -3.51 1.82 3.05; O 3.33 2.17 3.05; Al 0.63 -2.54 4.31; Al -2.52 0.75 4.31; Al 1.91 1.84 4.31; Cu -5.06 0.04 -0.26; Cu 5.08 0.00 -0.37; O 4.09 -0.38 3.04; Cu 0.00 -2.92 -4.48; Cu -2.53 1.47 -4.48; Cu 2.54 1.47 -4.48; O -1.37 -0.32 5.23; O 0.99 -1.01 5.23; O 0.41 1.38 5.23; Cu 5.06 -1.44 1.54; Al -5.05 1.48 2.32; Cu 5.06 -1.46 -2.45; Cu -2.52 -2.93 -4.49; Cu 2.53 -2.91 -4.49; Cu -3.79 -0.72 -4.49; Cu 3.80 -0.71 -4.49; Cu 1.26 3.65 -4.49; Cu -1.28 3.65 -4.49; Al -4.40 -1.07 3.98; Al 3.16 -3.25 3.98; O -0.87 -3.01 5.23; O -2.17 2.29 5.23; O 3.06 0.77 5.23; O 4.63 -2.81 3.04; Cu 0.01 0.01 -6.55; Al 0.01 0.02 6.59; O -3.43 -2.10 5.23; O 1.79 -3.60 5.23; O -4.02 0.28 5.23; O 3.56 -1.90 5.23; Cu -6.29 2.18 -0.25; Al -1.88 -1.81 6.15; Al 2.54 -0.71 6.15; Cu 6.30 -2.21 -0.36; Al -0.62 2.57 6.15; Al 5.07 -1.44 4.32; Cu -5.05 1.47 -4.49; Cu 1.26 -2.18 -6.55; Cu -2.52 0.01 -6.55; Cu -1.25 -2.18 -6.55; Cu 1.27 2.20 -6.55; Cu 2.53 0.02 -6.55; Cu -1.26 2.20 -6.55; O 6.47 -1.13 3.04; O -0.50 -1.48 7.45; O -1.03 1.21 7.45; O 1.56 0.32 7.45; Cu -3.79 2.20 -6.54; Cu 3.80 -2.18 -6.54; Al -1.26 -4.36 6.59; Al -4.41 -1.08 6.59; Al 3.17 -3.26 6.59; O -2.86 -0.77 7.44; O 2.13 -2.07 7.44; O 0.76 2.90 7.44; Al -5.05 1.48 6.13; Cu -5.05 0.01 -6.54; Cu 5.06 0.01 -6.54; O -2.30 -3.17 7.45; O 3.92 -0.39 7.45; O -1.60 3.61 7.45; O -3.66 1.80 7.44; O -6.60 1.18 5.23; O 6.22 -2.52 5.23; Cu 0.01 -1.44 -8.61; Cu -1.25 0.74 -8.61; Cu 1.26 0.74 -8.61; Al -7.58 2.19 3.98; Al 0.64 -2.54 8.48; Al -2.52 0.75 8.48; Al 1.91 1.84 8.48; Cu -2.53 -1.46 -8.59; Cu 2.55 -1.45 -8.59; Cu 0.00 2.94 -8.59; Al -1.90 -1.80 8.72; Al 2.54 -0.72 8.72; Al -0.62 2.58 8.72; O -5.46 0.11 7.44; Cu -6.32 2.20 -6.54; Cu 6.32 -2.18 -6.54; Cu 1.27 -3.63 -8.59; Cu -3.78 0.74 -8.59; Cu 2.53 2.93 -8.59; Cu -1.25 -3.64 -8.62; Cu -2.53 2.93 -8.62; Cu 3.80 0.75 -8.62; O -1.57 -0.33 9.65; O 1.10 -1.17 9.65; O 0.50 1.56 9.65; O -6.02 2.52 7.44; Al 5.07 -1.44 8.49; O -0.78 -2.81 9.66; Cu 5.06 -1.45 -8.61; O -2.05 2.12 9.66; O 2.86 0.75 9.66; Al -5.05 1.48 8.70; Al 0.01 0.02 10.19; O 1.60 -3.62 9.62; O -3.94 0.46 9.62; O 2.36 3.22 9.62; O 3.65 -1.75 9.64; Cu -1.29 -0.75 -10.65; Cu 1.32 -0.72 -10.65; Cu -0.01 1.52 -10.65; Cu 0.02 -2.88 -10.68; Cu -2.50 1.45 -10.68; Cu 2.51 1.47 -10.68; O 5.51 -0.06 9.64; Al -1.24 -4.36 10.19; Al -4.42 -1.06 10.19; Al 3.16 -3.28 10.19; Cu -3.76 -0.71 -10.64; Cu 2.52 -2.89 -10.64; Cu 1.27 3.64 -10.64; Cu -2.51 -2.91 -10.67; Cu 3.80 -0.70 -10.67; Cu -1.27 3.66 -10.67; O 6.04 -2.51 9.64; Cu -5.05 1.48 -10.60; Cu 0.01 0.02 -12.49; Cu 1.28 -2.13 12.26; Cu -2.49 -0.01 12.26; Cu -1.22 -2.21 12.26; Cu 1.23 2.20 12.26; Cu 2.55 0.07 12.26; Cu -1.31 2.19 12.26; Cu 3.79 -2.15 12.41; Cu -3.81 2.24 12.46; Cu 5.09 0.02 12.41; Cu -5.00 0.03 12.46; Cu 6.32 -2.19 12.41; Cu -6.33 2.16 12.46"}, "run_times": ["relaxations with the learned potential PET-MAD, which propose the guest's sites, 3 runs (108 to 175 atoms): 125 to 293 s each on 16 vCPUs (AMD EPYC, Intel Xeon).", "r²SCAN relaxation, 5 runs (108 to 175 atoms): 102 to 371 s each on 8 vCPUs (AMD EPYC).", "r²SCAN single point, with a search for lower electronic states, in the DFT code, 8 runs (108 to 176 atoms): 38 to 158 s each on one H200.", "PBEsol stresses of the perfect crystal, for its lattice, in the DFT code (1 atoms): 4 s on 16 vCPUs (AMD EPYC).", "PBEsol single point, with a search for lower electronic states, in the DFT code, 2 runs (108 to 176 atoms): 24 to 57 s each on one H100.", "PBEsol single point, with a search for lower electronic states, in the DFT code, 6 runs (108 to 176 atoms): 24 to 69 s each on one H200.", "RPBE stresses of the perfect crystal, for its lattice, in the DFT code (1 atoms): 5 s on 16 vCPUs (AMD EPYC).", "RPBE single point, with a search for lower electronic states, in the DFT code, 6 runs (108 to 176 atoms): 30 to 67 s each on one H200.", "r²SCAN relaxation, 8 runs (175 atoms): 146 to 237 s each on 16 vCPUs (AMD EPYC).", "r²SCAN single point, with a search for lower electronic states, in the DFT code, 8 runs (175 atoms): 747 to 1,011 s each on 16 vCPUs (AMD EPYC).", "PBEsol single point, with a search for lower electronic states, in the DFT code (175 atoms): 476 s on 16 vCPUs (AMD EPYC).", "RPBE single point, with a search for lower electronic states, in the DFT code (175 atoms): 693 s on 16 vCPUs (AMD EPYC).", "r²SCAN relaxation, 10 runs (175 to 176 atoms): 16 to 38 s each on one H200.", "r²SCAN relaxation, 3 runs (175 atoms): 17 to 39 s each on one H100.", "RPBE single point, with a search for lower electronic states, in the DFT code, 2 runs (175 atoms): 58 to 66 s each on one H100."]}